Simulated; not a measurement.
{"formula": "Hf3ZrZn2", "space_group": "P4/mmm", "property": "orbital make-up of the electronic states", "method": {"name": "r²SCAN, with Löwdin's projections of the states", "program": "our DFT code", "known_error": "In our tests on 61 crystals, our DFT code and VASP agreed within 0.05 eV on a centre and 1 point on a share nine times in ten, but another choice of orbitals often changes a share by 10 to 60% of itself, and typically moves a centre by 0.1 eV, or by 0.3 for an early metal's d and 0.7 for a metal's p."}, "notes": ["Our DFT code projects the states on free atoms' orbitals, made orthogonal by Löwdin's method, and our own script averages over energy, so counts and shares are approximate.", "A shell's centre is the mean energy of the middle 80% of its filled states, over all its element's atoms, and its marks are the means around their 10% and 90% points. Its count includes its share of the bonds, so a formally empty shell has one too.", "In our tests against measurement (in arXiv:1505.05245 and arXiv:2007.11150), r²SCAN put the d states of Zn and Cd 1.6 to 3.2 eV too high.", "Energies are from the Fermi level, and states are counted down to −17 eV. A shell may have gaps between its marks, so its centre is a mean and needn't be a level. Weight in a distant band can pull a mark far out, and the centre too.", "Densities of states are of both spins, and are converged to about 5%, except beside narrow peaks and in dips. Those at the Fermi level are averaged over about 0.1 eV, so beside a steep edge they take in its tail.", "The rest of the states lies in shells that aren't named, such as most elements' outer s, or in no orbital, as between the atoms. Most metals' empty p shells aren't projected on, so their neighbours' counts and shares take in part of that weight.", "These states are calculated without spin–orbit coupling, which would split Hf 5d."], "structure": {"cell": {"a": 3.235, "c": 11.183}, "sites": [["Hf", "1a", 0, 0, 0], ["Hf", "2g", 0, 0, 0.3071], ["Zr", "1d", 0.5, 0.5, 0.5], ["Zn", "2h", 0.5, 0.5, 0.1518]], "relaxed_in": "r²SCAN", "starting_structure": "a calculated one from the Alexandria database"}, "values": {"filled_shells": {"Hf 5d": {"electrons_per_atom": 3.3, "centre_eV": -1.79, "lower_mark_eV": -4.8, "upper_mark_eV": -0.4}, "Zr 4d": {"electrons_per_atom": 3.2, "centre_eV": -1.49, "lower_mark_eV": -2.9, "upper_mark_eV": -0.4}, "Zn 3d": {"electrons_per_atom": 9.9, "centre_eV": -7.41, "lower_mark_eV": -7.6, "upper_mark_eV": -7.2}}, "states_at_the_fermi_level_per_eV_per_atom": 0.65, "mean_states_per_eV_per_atom_in_ranges_from_the_fermi_level": {"−1.5 to 0 eV": 0.85, "−0.3 to 0 eV": 0.62, "0 to 0.3 eV": 0.68, "0 to 1.5 eV": 0.79}, "shares_at_the_fermi_level_percent": {"Hf 5d": 62, "Zr 4d": 17, "Zn 3d": 1, "the rest": 21}, "states_at_the_fermi_level_per_eV_per_atom_of_its_element": {"Hf 5d": 0.81, "Zr 4d": 0.65, "Zn 3d": 0.011}}, "ground_state": {"method": "r²SCAN", "program": "our DFT code", "energy_above_hull_meV_per_atom": 59, "magnetic_order": "none"}, "notes_on_the_results": {"notes": ["Within 1.5 eV of the Fermi level the density of states, per eV and atom and averaged over about 0.1 eV, is highest (1.28) at −0.70 eV. It stays above half of that from −1.98 to −0.28 eV, which reaches beyond those 1.5 eV. Within 1.5 eV of the Fermi level it is lowest (0.52) at +0.70 eV."]}, "run_times": {"this_property": ["Our DFT code, r²SCAN single point with density of states (6 atoms, 484 k-points, 2,400-point k-mesh for the density of states): 43 s on 4 vCPUs (AMD EPYC)."]}}